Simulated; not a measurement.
{"formula": "Tl3CuCd2F9", "space_group": "C2/m", "property": "effective masses", "method": {"name": "r²SCAN without spin–orbit coupling or phonons, as the bare bands' conductivity masses, averaged over each edge's carriers at 300 K", "program": "The DFT code and BoltzTraP2 26.3.1", "known_error": "We have no test on magnets or on bands as narrow as its holes', whose masses depend strongly on the functional, and whose real carriers often hop as small polarons."}, "notes": ["A carrier's mass is the harmonic mean over directions.", "The distance to the next band is the least at one k-point, among the states within 0.1 eV of the edge.", "A density-of-states mass is that of one band with both spins which would hold as many carriers.", "The moments are held in their order, which a real crystal may have lost at 300 K. Another order, even of nearly the same energy, can halve or double a heavy mass.", "Coordinates of k are in the reciprocal axes of the conventional cell.", "The remaining notes are on the crystal's structure and ground state.", "r²SCAN can choose the wrong magnetic order, or give one to a crystal that really has none."], "caution": "Some of these results are doubtful; see the notes after them.", "structure": {"cell": {"a": 10.724, "b": 5.995, "c": 7.469, "beta": 92.44}, "sites": [["Tl", "2a", 0, 0, 0], ["Tl", "4i", 0.3256, 0, 0.6679], ["Cu", "2c", 0, 0, 0.5], ["Cd", "4i", 0.3403, 0, 0.1788], ["F", "2b", 0, 0.5, 0], ["F", "4e", 0.25, 0.25, 0], ["F", "4i", 0.1826, 0, 0.3543], ["F", "8j", 0.0662, 0.2271, 0.6599]], "relaxed_in": "r²SCAN", "starting_structure": "a calculated one from the Alexandria database"}, "values": {"electron_mass_mₑ": 2.6, "electron_masses_by_direction_mₑ": {"along b": 1.3, "along c": 2.7, "along a": 47}, "electron_density_of_states_mass_mₑ": 3.0, "effective_density_of_conduction_states_at_300_K_per_cm3": 1.3e+20, "conduction_bottom_at": "near k = (0.01, 0.52, −0.49)", "distance_to_the_next_conduction_band_of_its_spin_eV": 2.12, "distance_to_the_conduction_bottom_of_the_other_spin_eV": 1.98, "hole_mass_mₑ": 4.5, "hole_masses_by_direction_mₑ": {"at 10° from a": 2.1, "along b": 9.1, "at 10° from the normal to the ab plane": 12}, "hole_density_of_states_mass_mₑ": 3.0, "effective_density_of_valence_states_at_300_K_per_cm3": 1.3e+20, "valence_top_at": "zone-boundary point k = (0, 0, 0.5)", "distance_to_the_next_valence_band_of_its_spin_eV": 0.92, "distance_to_the_valence_top_of_the_other_spin_eV": 0.71}, "ground_state": {"method": "r²SCAN", "program": "dft", "energy_above_hull_meV_per_atom": 11, "magnetic_order": "ferromagnetic", "kind_of_order_is_decided_in_this_method": false}, "notes_on_the_results": {"notes": ["HSE06 puts the conduction bottom at zone-boundary point k = (0.5, 0.5, −0.5), so the electrons' masses may differ from these.", "The gap of these bands, 1.09 eV, is well under HSE06's, 4.12, but HSE06 can overstate the gaps of such compounds, so either may be the nearer.", "The remaining notes are on the crystal's structure and ground state.", "The crystal's relaxation began in space group P-3m1 with 15 atoms in the primitive cell, and didn't keep that symmetry.", "The magnetic order is undecided, since an order that lay near or below parallel spins in rougher runs has no final run on this structure.", "Without a U, the gap in r²SCAN of a compound with moments on an open d shell can be several times too narrow."]}, "run_times": {"this_property": ["r²SCAN single point with band energies, 6 runs (15 atoms, 160 k-points, spin-polarised): from 8 s (bands at 1 k-point) to 93 s (bands at 320 k-points) on 16 vCPUs, summing to 4.4 min.", "BoltzTraP2, band interpolation and Boltzmann transport (15 atoms, 2 bands, 549 irreducible k-points): 4 s on 4 vCPUs (AMD EPYC).", "Together these used 71 vCPU-minutes."]}}